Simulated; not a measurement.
{"formula": "Sr8AgBi5", "space_group": "I-4", "property": "effective masses", "method": {"name": "r²SCAN+rVV10 without spin–orbit coupling or phonons, as the bare bands' conductivity masses, averaged over each edge's carriers at 300 K", "program": "The DFT code and BoltzTraP2 26.3.1", "known_error": "Without spin–orbit coupling, masses in compounds of Tl, Pb, Bi, Po or At can be far off, and in our tests on two lead chalcogenides were about four times the measured ones or more."}, "notes": ["A carrier's mass is the harmonic mean over directions.", "The distance to the next band is the least at one k-point, among the states within 0.1 eV of the edge.", "Spin–orbit coupling on its heavy atoms can change the masses markedly.", "Coordinates of k are in the reciprocal axes of the conventional cell.", "The remaining notes are on the crystal's structure and ground state.", "With spin–orbit coupling a gap in r²SCAN+rVV10 is usually too narrow, so it needn't be nearer the real one than the gap without."], "caution": "The crystal's structure or ground state is in some doubt; see the notes after the results.", "values": {"electron_mass_mₑ": 2.2, "electron_masses_by_direction_mₑ": {"in the ab plane": 2.0, "along c": 3.0}, "electron_density_of_states_mass_mₑ": 8.7, "effective_density_of_conduction_states_at_300_K_per_cm3": 6.5e+20, "conduction_bottom_at": "near k = (0.54, 0, 0.33)", "distance_to_the_next_conduction_band_eV": 0.1, "hole_mass_mₑ": 1.1, "hole_masses_by_direction_mₑ": {"in the ab plane": 1.1, "along c": 1.3}, "hole_density_of_states_mass_mₑ": 2.6, "effective_density_of_valence_states_at_300_K_per_cm3": 1.1e+20, "valence_top_at": "near k = (0.11, 0, 0)", "distance_to_the_next_valence_band_eV": 0.0}, "structure": {"cell": {"a": 10.087, "c": 10.084}, "sites": [["Sr", "8g", 0.0722, 0.3292, 0.9505], ["Sr", "8g", 0.0755, 0.183, 0.3145], ["Ag", "2a", 0, 0, 0], ["Bi", "2c", 0, 0.5, 0.25], ["Bi", "8g", 0.1315, 0.2507, 0.6324]], "relaxed_in": "r²SCAN+rVV10", "starting_structure": "a calculated one from the Alexandria database"}, "ground_state": {"method": "r²SCAN+rVV10", "program": "dft", "energy_above_hull_meV_per_atom": 19, "magnetic_order": "none"}, "notes_on_the_results": {"notes": ["The remaining notes are on the crystal's structure and ground state.", "At its size, the gap in r²SCAN+rVV10 is typically 20 to 40% too narrow, by our tests, and can be under half the real one."]}, "run_times": {"this_property": ["r²SCAN+rVV10 single point with band energies, 6 runs (14 atoms, 45 k-points): from 10 s (bands at 18 k-points) to 3.0 min (bands at 320 k-points) on 16 vCPUs (Intel Xeon), summing to 10 min.", "r²SCAN+rVV10 single point with band energies (14 atoms, 45 k-points, bands at 2 k-points): 16 s on 4 vCPUs (Intel Xeon).", "BoltzTraP2, band interpolation and Boltzmann transport (14 atoms, 7 bands, 486 irreducible k-points): 6 s on 4 vCPUs (AMD EPYC).", "Together these used 2.8 vCPU-hours."]}}